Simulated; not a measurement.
{"formula": "Ca2PdZn2", "space_group": "C2/c", "property": "relaxed structure and formation energy", "method": {"name": "r²SCAN", "program": "dft", "known_error": "On alloys and other crystals with few anions or none in our tests, it missed measured formation enthalpies by 0.05 eV per atom and volumes by 1.5% on average. Its competing phases and elements may have used any of our builds. Put on one zero, their energies agreed within 0.13 meV per atom in nine of ten, but about one magnetic run in fifty ended in another state."}, "notes": ["The hull is built from a list of measured and predicted phases of these elements, in the same method. Most of those were relaxed by a learned potential and then loosely by DFT, which in a few left the potential's cell as it was.", "In our tests the cohesive energies of 22 transition metals missed by 0.4 eV per atom on average, and a compound carries its elements' errors in proportion.", "The states at the Fermi level are averaged over about 0.1 eV.", "The formation energy is relative to fcc Ca, fcc Pd (ferromagnetic in r²SCAN, unlike the real metal; the moments lower that metal by about 10 meV per Pd atom) and hcp Zn."], "structure": {"cell": {"a": 9.861, "b": 5.776, "c": 7.936, "beta": 102.88}, "sites": [["Ca", "8f", 0.1521, 0.1156, 0.154], ["Pd", "4e", 0, 0.6422, 0.25], ["Zn", "8f", 0.123, 0.3795, 0.498]], "relaxed_in": "r²SCAN", "before_relaxation": {"source": "a calculated one from the Alexandria database", "space_group": "C2/c", "cell": {"a": 10.015, "b": 5.88, "c": 7.849, "beta": 103.85}, "sites": [["Ca", "8f", 0.1518, 0.1157, 0.1495], ["Pd", "4e", 0, 0.663, 0.25], ["Zn", "8f", 0.1227, 0.3788, 0.4946]]}}, "values": {"formation_energy_eV_per_atom": -0.459, "energy_above_hull_meV_per_atom": 44, "cohesive_energy_eV_per_atom": 2.7, "band_gap_eV": 0.0, "states_at_fermi_level_per_eV_per_atom": 0.49, "unenhanced_sommerfeld_coefficient_mJ_per_K2_per_mol_of_atoms": 1.16, "density_g_per_cm3": 4.78, "volume_Å3_per_atom": 22.03, "magnetic_order": "none", "dimensions_of_bonding": 3, "is_polar": false, "nearest_neighbours_Å": {"Pd–Zn": 2.56, "Ca–Zn": 3.07}, "neighbours": {"Ca": "6 Zn at 3.07 to 3.19 Å, 4 Pd at 3.29 to 3.55 Å and 5 Ca at 3.62 to 3.77 Å", "Pd": "4 Zn (2 at 2.56 and 2 at 2.57 Å) and 8 Ca at 3.29 to 3.55 Å [icosahedron]", "Zn": "2 Pd at 2.56 and 2.57 Å, 2 Zn at 2.80 and 2.91 Å and 6 Ca at 3.07 to 3.19 Å"}, "lowest_mixture_of_other_formulas": [{"formula": "Ca3Pd2Zn2", "space_group": "Pbcm", "share_of_atoms": 0.7, "formation_energy_eV_per_atom": -0.583, "structure_is_by_analogy": true}, {"formula": "CaZn2", "space_group": "Imma", "share_of_atoms": 0.3, "formation_energy_eV_per_atom": -0.318, "structure_is_from": "the Materials Project"}], "energy_above_that_mixture_meV_per_atom": 44}, "notes_on_the_results": {"notes": ["DFT reaches this structure both by itself and after a learned potential has taken the relaxation's first steps. No distortion of lower symmetry was looked for, except any that an order of spins or orbitals brings, so the crystal may be unstable against one.", "Another structure of this formula, one from Alexandria in space group Immm, lies 21 meV per atom below the crystal. That structure has a formation energy of −0.480 eV per atom and 21.7 Å³ per atom, and is listed with 5 atoms in its primitive cell. On its own mesh of k-points, that structure's gap is zero in r²SCAN.", "No lower state came from starting with parallel or opposed spins."]}, "run_times": {"relaxation_and_ground_state": ["The learned potential PET-MAD, first guess at the structure, which DFT may not use (10 atoms): 19 s on 4 vCPUs (Intel Xeon).", "r²SCAN single point, 4 runs (10 atoms): from 12 s (180 k-points, light settings) to 24 s (48 k-points, spin-polarised) on 4 vCPUs, summing to 74 s.", "r²SCAN single point, 9 runs: from 9 s (10 atoms, 405 k-points) to 21 s (10 atoms, 180 k-points, spin-polarised, light settings) on 16 vCPUs, summing to 2.3 min.", "r²SCAN relaxation, 3 runs (10 atoms): from 9 s (72 k-points, 5 steps) to 24 s (405 k-points, 6 steps) on 16 vCPUs (AMD EPYC), summing to 48 s.", "r²SCAN single point with band energies (10 atoms, 196 k-points, bands at 297 k-points): 32 s on 16 vCPUs (Intel Xeon).", "Together these used 64 vCPU-minutes."]}}